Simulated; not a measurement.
{"formula": "MnV5O12", "space_group": "C2", "property": "magnetic ground state among collinear orders", "method": {"name": "r²SCAN+U (U = 1.7 eV on Mn and 1 eV on V)", "program": "dft", "known_error": "On oxides and halides with a U in our tests, it told rightly whether a magnet has a net moment or is an antiferromagnet in 158 of 184, missed measured ordered moments by 0.3 μB on average, and gave an order to 10 of 11 that really have none. Its competing phases and elements may have used any of our builds. Put on one zero, their energies agreed within 0.13 meV per atom in nine of ten, but about one magnetic run in fifty ended in another state."}, "notes": ["The moments are spins alone, and a site's is that within a sphere whose radius is about 0.4 of its atom's shortest bond.", "A label such as V1 counts that element's sites, in the structure's order.", "In our tests on oxides, the gap in r²SCAN with a U missed measured ones by 0.5 eV on average, and was about as often too wide as too narrow."], "caution": "Some of these results are doubtful; see the notes after them.", "structure": {"cell": {"a": 10.031, "b": 9.048, "c": 5.798, "beta": 110.53}, "sites": [["Mn", "2a", 0, -0.0004, 0], ["V", "2b", 0, 0.8233, 0.5], ["V", "4c", 0.2002, 0.4991, 0.4878], ["V", "4c", 0.2039, 0.3204, 0.9957], ["O", "4c", 0.1157, 0.8369, 0.8742], ["O", "4c", 0.1185, 0.9878, 0.4044], ["O", "4c", 0.134, 0.4177, 0.1924], ["O", "4c", 0.1391, 0.671, 0.4728], ["O", "4c", 0.1432, 0.3972, 0.6974], ["O", "4c", 0.1539, 0.1462, 0.9825]], "relaxed_in": "r²SCAN+U (U = 1.7 eV on Mn and 1 eV on V)", "starting_structure": "a calculated one from the Alexandria database"}, "values": {"magnetic_order": "ferromagnetic", "kind_of_order_is_decided_in_this_method": true, "net_moment_μB_per_formula_unit": 8.0, "magnetisation_T": 0.38, "site_moments_μB": {"Mn": 4.08, "V1": 1.84, "V2": 0.25, "V3": 0.19, "O1": -0.04, "O2": -0.03, "O4": -0.07}, "list_of_orders": [{"order": "parallel spins", "energy_meV_per_magnetic_atom": 0}, {"order": "spins opposed in none of the Mn–V1 pairs at 3.31 Å and half at 5.65 Å", "energy_meV_per_magnetic_atom": 12.6}, {"order": "spins opposed in half of the Mn–V1 pairs at 3.31 Å and half at 5.65 Å", "energy_meV_per_magnetic_atom": 14.1}, {"order": "spins opposed in half of the Mn–V1 pairs at 3.31 Å and none at 5.65 Å", "energy_meV_per_magnetic_atom": 17.3}, {"order": "spins opposed in all of the Mn–V1 pairs at 3.31 Å and all at 5.65 Å", "energy_meV_per_magnetic_atom": 24}]}, "ground_state": {"method": "r²SCAN+U", "program": "dft", "energy_above_hull_meV_per_atom": 40}, "notes_on_the_results": {"notes": ["By their coarse meshes of k-points, the list's energies can be several meV off.", "The pairs that O bridges at over 140° are V–O–V at 3.35 Å (143°) and 3.57 Å (153°); and Mn–O–V at 3.56 Å (146°).", "This is the lowest state found from ten collinear starts. The list's distances and energies, per magnetic atom, are from rougher runs with fewer k-points, on the structure relaxed from parallel spins. With the two compared states relaxed and with the full k-points, the best other state lies 11.5 meV per magnetic atom higher. The list leaves out further states, from +22 up. The atoms that count as magnetic here are all of the Mn and 1/5 of the V.", "The electrons with a U may settle in several states, and this is the lowest that a search found in this cell."]}}